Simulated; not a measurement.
{"formula": "Ti2V3Ru", "space_group": "P6_3/mmc", "property": "electric field gradients and quadrupole couplings", "method": {"name": "r²SCAN", "program": "dft", "known_error": "In our tests on 74 crystals, 83 quadrupole couplings of various elements lay typically 10% from the measured ones, and within 25% four times in five, though small ones can be far off."}, "notes": ["The gradients are for atoms at rest. Vzz is the tensor's principal value of largest size. A coupling is the size of eQVzz/h, for the isotope's tabulated quadrupole moment Q (Stone, IAEA, INDC(NDS)-0833, 2021)."], "caution": "Some of these results are doubtful; see the notes after them.", "values": {"sites": {"Ti": {"Vzz_1e21_V_per_m2": -1.13, "asymmetry": 0.0, "isotope": "49Ti", "quadrupole_coupling_size_MHz": 6.76, "highest_NQR_line_MHz": 1.45}, "V": {"Vzz_1e21_V_per_m2": 1.11, "asymmetry": 0.69, "Vzz_axis": "along c", "isotope": "51V", "quadrupole_coupling_size_MHz": 1.4, "highest_NQR_line_MHz": 0.285}, "Ru": {"Vzz_1e21_V_per_m2": 14.2, "asymmetry": 0.0, "isotope": "101Ru", "quadrupole_coupling_size_MHz": 158, "highest_NQR_line_MHz": 47.4}}}, "structure": {"cell": {"a": 5.082, "c": 7.918}, "sites": [["Ti", "4f", "1/3", "2/3", 0.0609], ["V", "6h", 0.8285, 0.657, 0.25], ["Ru", "2a", 0, 0, 0]], "relaxed_in": "r²SCAN", "starting_structure": "a guess, made by putting other elements into another crystal's structure, and relaxing or resizing it with learned potentials"}, "ground_state": {"method": "r²SCAN", "program": "dft", "energy_above_hull_meV_per_atom": 32, "magnetic_order": "none"}, "notes_on_the_results": {"notes": ["By Löwdin's projections, V's d orbitals hold 4.01 electrons, and dxy + dx²−y² − (dxz + dyz)/2 − dz² is +0.17, with z along the axis of Vzz. These counts move charge from anions to cations, so they compare only between sites with like neighbours, and to about 0.03 electron. A positive imbalance makes Vzz more positive, but uneven p orbitals, which aren't counted, often outweigh it.", "At Ti and Ru, a coarser mesh of k-points may change the gradient by up to a quarter, or by 0.04 × 10²¹ V/m² where it is small."]}, "run_times": {"this_property": ["r²SCAN single point with electric field gradients (12 atoms, 1,352 k-points): 11 s on 16 vCPUs (AMD EPYC).", "r²SCAN single point with electric field gradients (12 atoms, 700 k-points): 18 s on 4 vCPUs (AMD EPYC).", "r²SCAN single point (12 atoms, 700 k-points): 22 s on 4 vCPUs (AMD EPYC).", "Together these used 5.6 vCPU-minutes."]}}